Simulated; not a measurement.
{"formula": "TiSnO3", "space_group": "I4/m", "property": "phonon spectrum", "method": {"name": "harmonic phonons by finite displacements in r²SCAN+rVV10", "program": "Our DFT code for the forces and phonopy 4.13 for the interpolation, with our own scripts for the force constants and sums", "known_error": "In our tests of r²SCAN, 11 of 136 crystals with a measured structure had an imaginary mode, and in 7 crystals whose lowest mode was at 20i to 73i cm⁻¹, VASP's lay within 9 cm⁻¹ of it."}, "notes": ["The force constants are from frozen waves at 4 distinct wavevectors, on a superlattice that is at least 7 Å across.", "The LO–TO splitting is from Born charges and ε∞ found by perturbation theory in our DFT code with r²SCAN.", "The zone's boundary is listed only where a wave doubles the cell.", "The dispersion's lines are in the reciprocal axes of the conventional cell, and run from Γ up to the wave that doubles the primitive cell. A point with * is interpolated, which is least sure for the lowest branches, and can make a real mode imaginary. At ζ = 0 the longitudinal modes have their shift for that direction. On a superlattice under 10 Å across, a low mode with * can be off by half or more, as one was in our test of HfVGe.", "A negative frequency is an imaginary one.", "Wavevectors q are in the reciprocal axes of the conventional cell. After ≡ comes the shortest equivalent one.", "The values leave out spin–orbit coupling.", "The remaining notes are on the crystal's structure and ground state.", "The gap in r²SCAN+rVV10 is typically 20 to 30% too narrow, by our tests."], "caution": "Some of these results are doubtful; see the notes after them.", "structure": {"cell": {"a": 12.272, "c": 3.739}, "sites": [["Ti", "8h", 0.0366, 0.3563, 0], ["Sn", "8h", 0.3261, 0.3611, 0], ["O", "8h", 0.0541, 0.7581, 0], ["O", "8h", 0.1055, 0.5233, 0], ["O", "8h", 0.1697, 0.2898, 0]], "relaxed_in": "r²SCAN+rVV10", "starting_structure": "a guess, made by putting other elements into another crystal's structure, and relaxing or resizing it with learned potentials"}, "values": {"has_imaginary_modes": true, "most_imaginary_frequency_cm-1": -45, "most_imaginary_at": "Γ", "highest_frequency_cm-1": 835, "optical_frequencies_at_gamma_cm-1": [-45, -37, -37, -33, 70, 81, 81, 82, 126, 133, 149, 149, 174, 186, 190, 191, 191, 205, 206, 220, 220, 232, 236, 258, 273, 273, 280, 282, 282, 290, 290, 293, 310, 315, 358, 358, 375, 404, 406, 406, 420, 420, 429, 448, 475, 510, 571, 571, 603, 637, 637, 664, 698, 733, 733, 733, 824], "frequencies_at_zone_boundary_cm-1": {"q = (1/2, 1/2, 0)": [-42, -37, -33, -32, 42, 54, 55, 66, 84, 86, 108, 114, 134, 146, 154, 181, 182, 192, 192, 195, 202, 214, 215, 228, 232, 233, 261, 272, 277, 279, 280, 282, 289, 290, 292, 311, 313, 360, 361, 378, 384, 410, 415, 423, 441, 446, 471, 476, 514, 571, 571, 605, 648, 664, 690, 707, 735, 744, 790, 826], "q = (0, 0, 1) ≡ (1, 0, 0)": [-42, -34, -33, -33, 32, 68, 81, 81, 91, 105, 111, 111, 131, 149, 149, 172, 178, 178, 186, 200, 216, 216, 225, 225, 226, 228, 262, 274, 274, 274, 278, 282, 287, 291, 293, 311, 311, 365, 365, 380, 392, 392, 418, 430, 430, 435, 476, 476, 513, 571, 571, 607, 664, 667, 714, 714, 724, 761, 761, 825], "q = (1/2, 0, 1/2)": [51, 54, 56, 56, 86, 95, 99, 99, 106, 108, 117, 121, 128, 136, 152, 164, 197, 198, 206, 206, 217, 219, 223, 226, 243, 251, 263, 267, 273, 278, 286, 289, 347, 348, 358, 360, 378, 378, 387, 391, 412, 414, 430, 435, 445, 446, 477, 478, 612, 616, 622, 625, 629, 632, 638, 644, 777, 777, 802, 802]}, "dispersion_cm-1": {"(ζ, 0, 0)": {"ζ = 0": [-45, -37, -37, -33, 0, 0, 0, 70, 81, 82, 90, 126, 133, 149, 174, 186, 190, 191, 191, 198, 205, 206, 220, 223, 232, 236, 258, 273, 277, 280, 282, 282, 289, 289, 293, 310, 315, 358, 362, 375, 404, 406, 410, 420, 429, 448, 475, 485, 510, 571, 571, 603, 637, 664, 698, 707, 733, 733, 801, 824], "ζ = 1/2*": [-42, -36, -33, -32, 33, 52, 62, 68, 83, 86, 94, 121, 133, 158, 159, 173, 181, 188, 191, 201, 207, 212, 222, 223, 229, 232, 261, 273, 275, 277, 280, 282, 290, 290, 291, 311, 313, 361, 363, 374, 392, 408, 415, 424, 429, 450, 472, 476, 513, 571, 571, 605, 655, 664, 694, 712, 730, 746, 785, 826], "ζ = 1": [-42, -34, -33, -33, 32, 68, 81, 81, 91, 105, 111, 111, 131, 149, 149, 172, 178, 178, 186, 200, 216, 216, 225, 225, 226, 228, 262, 274, 274, 274, 278, 282, 287, 291, 293, 311, 311, 365, 365, 380, 392, 392, 418, 430, 430, 435, 476, 476, 513, 571, 571, 607, 664, 667, 714, 714, 724, 761, 761, 825]}, "(ζ, ζ, 0)": {"ζ = 0": [-45, -37, -37, -33, 0, 0, 0, 70, 81, 82, 90, 126, 133, 149, 174, 186, 190, 191, 191, 198, 205, 206, 220, 223, 232, 236, 258, 273, 277, 280, 282, 282, 289, 289, 293, 310, 315, 358, 362, 375, 404, 406, 410, 420, 429, 448, 475, 485, 510, 571, 571, 603, 637, 664, 698, 707, 733, 733, 801, 824], "ζ = 1/4*": [-43, -37, -33, -33, 24, 39, 41, 68, 81, 86, 92, 123, 133, 152, 160, 183, 191, 191, 192, 193, 204, 210, 217, 226, 233, 234, 260, 273, 276, 279, 281, 282, 289, 291, 291, 311, 314, 359, 361, 375, 393, 409, 415, 420, 434, 448, 476, 477, 513, 571, 571, 604, 643, 664, 694, 707, 732, 740, 796, 825], "ζ = 1/2": [-42, -37, -33, -32, 42, 54, 55, 66, 84, 86, 108, 114, 134, 146, 154, 181, 182, 192, 192, 195, 202, 214, 215, 228, 232, 233, 261, 272, 277, 279, 280, 282, 289, 290, 292, 311, 313, 360, 361, 378, 384, 410, 415, 423, 441, 446, 471, 476, 514, 571, 571, 605, 648, 664, 690, 707, 735, 744, 790, 826]}, "(0, 0, ζ)": {"ζ = 0": [-37, -37, -33, 0, 0, 0, 70, 81, 81, 82, 96, 126, 133, 149, 149, 174, 186, 190, 191, 191, 206, 220, 220, 232, 236, 258, 267, 273, 273, 280, 282, 282, 289, 289, 293, 315, 345, 358, 358, 375, 404, 406, 406, 420, 420, 429, 448, 510, 571, 571, 603, 637, 637, 664, 698, 718, 733, 733, 733, 824], "ζ = 1/2*": [47, 47, 58, 59, 85, 98, 99, 99, 108, 108, 112, 127, 136, 136, 142, 168, 197, 201, 202, 202, 217, 221, 221, 227, 248, 250, 250, 267, 284, 284, 285, 299, 340, 340, 364, 364, 374, 382, 383, 393, 414, 414, 422, 441, 445, 445, 474, 483, 611, 622, 622, 622, 631, 637, 637, 638, 777, 777, 801, 804], "ζ = 1": [-42, -34, -33, -33, 32, 68, 81, 81, 91, 105, 111, 111, 131, 149, 149, 172, 178, 178, 186, 200, 216, 216, 225, 225, 226, 228, 262, 274, 274, 274, 278, 282, 287, 291, 293, 311, 311, 365, 365, 380, 392, 392, 418, 430, 430, 435, 476, 476, 513, 571, 571, 607, 664, 667, 714, 714, 724, 761, 761, 825]}}, "density_of_states": {"bin_width_cm-1": 50, "percent_of_modes": [3, 11, 7, 10, 11, 12, 5, 8, 9, 3, 0, 2, 8, 2, 3, 3, 2], "percent_imaginary": 1.6}, "mean_frequency_cm-1": null, "zero_point_energy_meV_per_atom": null, "vibrational_entropy_J_per_K_mol_atoms": null, "isochoric_heat_capacity_J_per_K_mol_atoms": null}, "measured": ["Measured on TiSnO3 (R-3): highest zone-centre phonon 706 cm⁻¹ (powder, 300 K, Raman)."], "ground_state": {"method": "r²SCAN+rVV10", "program": "our DFT code", "energy_above_hull_meV_per_atom": 55, "magnetic_order": "none"}, "notes_on_the_results": {"notes": ["There are imaginary modes at 3 of the 4 wavevectors that were calculated. The lowest calculated mode is 45i cm⁻¹ at Γ. It has 44% of its kinetic energy on Sn, 37% on O and 19% on Ti, and moves the atoms mostly along c. O moves furthest. So the crystal would distort at 0 K, unless zero-point motion prevents it. Heat can make such a structure stable, which harmonic phonons can't show.", "The optical frequencies at Γ are without the shift of the longitudinal modes, which takes none above the highest.", "The sums over the modes don't count as values, since they need every mode to be real. With every imaginary mode, which is 1.6% of all, taken as a real one of the same size, the sums over the zone give a mean frequency of 329 cm⁻¹, a zero-point energy of 61.2 meV per atom, and at 298 K an entropy of 23.1 and a heat capacity of 19.6 J/(K·mol of atoms).", "The remaining notes are on the crystal's structure and ground state.", "Another structure of this formula, one from the Materials Project in space group R-3, lies 28 meV per atom below the crystal."]}, "run_times": {"this_property": ["Our DFT code, r²SCAN+rVV10 single point (20 atoms, 96 k-points): 18 s on 4 vCPUs (AMD EPYC).", "Our DFT code, r²SCAN+rVV10 single point, 80 runs: from 14 s (20 atoms, 96 k-points) to 39 s (40 atoms, 48 k-points) on 16 vCPUs, summing to 38 min.", "Our DFT code, r²SCAN DFPT permittivity and Born charges with their ground state (20 atoms, 81 k-points, further k-points of its own for the field's response): 31 s on 16 vCPUs (AMD EPYC).", "phonopy, phonon spectrum and thermal properties from given force constants (20 atoms): 10 s on 4 vCPUs (AMD EPYC).", "phonopy, phonon density of states from given force constants (20 atoms): 5 s on 4 vCPUs (AMD EPYC).", "phonopy, phonon dispersion from given force constants (20 atoms): 2 s on 4 vCPUs (AMD EPYC).", "Together these used 10 vCPU-hours."]}}